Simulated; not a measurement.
{"formula": "Sr3Pd7Ga2", "space_group": "R-3m", "property": "optical response and colour of a metal", "method": {"name": "r²SCAN", "program": "dft", "known_error": "In our tests on 21 metals, its reflectance near 633 nm missed the measured one by 4 percentage points in the median, but by 19 to 28 in copper, TiN and AuAl₂, and in an earlier test by 38 in VN."}, "notes": ["The spectrum is that of independent particles, without local fields or spin–orbit coupling. The free electrons' damping isn't calculated, but taken as 0.1 eV. The transitions between bands are smeared by 0.1 eV, and their lifetimes, which would smooth peaks and dips, are left out.", "A reflectance is a flat surface's at normal incidence, and the colour is that of its mirror reflection in daylight. They and ε are means over polarisations. The film is free-standing and has that mean ε, and the sunlight is AM1.5G. The sphere is far smaller than the wavelength, and a value for a range is a mean over photon energy.", "The lowest plasmon is taken as the first energy at which ε₁ rises through zero with an ε₂ under 2, or under 5 if that zero is sharp. The strongest peak of energy loss can lie far higher."], "values": {"unscreened_plasma_energy_of_free_electrons_eV": 3.36, "least_unscreened_plasma_energy_over_polarisations_eV": 2.67, "polarisation_of_plasmon_and_onset": "along c", "lowest_plasmon_eV": 7.97, "interband_onset_eV": null, "reflectance_percent": {"450 nm": 51, "550 nm": 57, "633 nm": 58, "650 nm": 57}, "permittivity_at_633_nm": {"ε1": -2.4, "ε2": 19}, "interband_ε2": {"0.5 eV": 68, "0.75 eV": 49, "1 eV": 32, "1.25 eV": 23, "1.5 eV": 20, "2 eV": 18, "3 eV": 9.5, "5 eV": 5.0}, "plasmonic_quality_−ε1/ε2_at_633_nm": 0.13, "colour_CIELAB": {"L*": 80, "a*": -2, "b*": 6, "C*": 6}, "sunlight_absorbed_by_an_opaque_piece_percent": 41, "daylight_through_a_10_nm_film_percent": 28, "width_of_hyperbolic_range_eV": 0.0, "absorption_of_a_small_sphere_in_water_um2_per_um3": {"400 to 700 nm": 21, "700 to 1350 nm": 6.0}, "mean_interband_ε2_from_800_to_2500_nm": 36}, "structure": {"cell": {"a": 5.668, "c": 25.238}, "sites": [["Sr", "3a", 0, 0, 0], ["Sr", "6c", 0, 0, 0.141], ["Pd", "3b", 0, 0, 0.5], ["Pd", "18h", 0.1655, 0.8345, 0.4095], ["Ga", "6c", 0, 0, 0.3323]], "relaxed_in": "r²SCAN", "starting_structure": "a guess, made by putting other elements into another crystal's structure, and relaxing or resizing it with learned potentials"}, "ground_state": {"method": "r²SCAN", "program": "dft", "energy_above_hull_meV_per_atom": 0, "magnetic_order": "none"}, "notes_on_the_results": {"notes": ["The free electrons' plasma energy is 3.36 eV (2.7 across c and 4.4 along c). The plasmon is given for light polarised along c, where the crystal conducts best. With the transitions between bands, the lowest plasmon lies at 7.97 eV, where that polarisation's ε₁ rises through zero and ε₂, with the free electrons' part, is 1.9. By axis, the lowest plasmons are: none under 8 eV (a zero at 0.43 eV is too damped) across c and 7.97 eV along c.", "For light polarised along c, the ε₂ of the transitions between bands is already over 1 at 0.3 eV, the lowest energy that is looked at, so no onset is given. A clear window, in which it stays under 1 just above the plasmon, is looked for only where the plasmon lies under 5 eV.", "At 633 nm, by axis, ε is 2.0 + 21i across c and −11 + 14i along c. Depending on the polarisation, it reflects 53% across c and 68% along c, a contrast of 15 points.", "The absorption of a small sphere of it in water has no strong, clear peak between 0.5 and 5 eV, but rises to 77 μm² per μm³ by 5 eV. The sphere's plasmon needs ε₁ near −3.5 and a small ε₂.", "From 1.37 eV to 2.01 eV, ε₁ is negative for one polarisation and positive for another, and that is the widest of several such stretches. But to count as hyperbolic it has to be larger in size than ε₂ in both, and no such range is 0.05 eV wide. Within that stretch it comes nearest at 1.84 eV, where ε is 4.5 + 18i across c and −13 + 15i along c."]}, "run_times": {"this_property": ["r²SCAN single point with independent-particle optics (12 atoms, 256 k-points, 211 bands, k·p interpolation between the k-points): 2.7 min on 4 vCPUs (AMD EPYC)."]}}